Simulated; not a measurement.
{"formula": "SrCu2Te2", "space_group": "P-3m1", "property": "spin–orbit splittings at the band edges", "method": {"name": "r²SCAN with spin–orbit coupling", "program": "dft", "known_error": "In our tests on 11 semiconductors with no atom heavier than tellurium, r²SCAN's split-off energies were typically 5% under the measured ones (in Carrier and Wei, arXiv:cond-mat/0403409), while its gaps are usually too narrow, and its spin splittings have had only one test against measurement (Sakano et al., arXiv:1205.3005)."}, "notes": ["The bands, and so the gap, were made self-consistent with spin–orbit coupling, with no atom moved.", "The crystal has an inversion, which with time reversal keeps every level twofold, so no band's spins are split.", "The remaining notes are on the crystal's structure and ground state.", "r²SCAN+rVV10 puts Cu's and Ag's filled d levels too high, so such a compound's gap is typically 0.6 to 1.1 eV too narrow, and can close.", "With spin–orbit coupling a gap in r²SCAN+rVV10 is usually too narrow, so it needn't be nearer the real one than the gap without."], "caution": "The crystal's structure or ground state is in some doubt; see the notes after the results.", "structure": {"cell": {"a": 4.41, "c": 7.433}, "sites": [["Sr", "1a", 0, 0, 0], ["Cu", "2d", "1/3", "2/3", 0.3614], ["Te", "2d", "1/3", "2/3", 0.7246]], "relaxed_in": "r²SCAN+rVV10", "starting_structure": "a calculated one from the Alexandria database"}, "values": {"r²SCAN_gap_without_the_coupling_eV": 1.2, "r²SCAN_gap_with_the_coupling_eV": 1.04, "valence_top_at": "Γ", "conduction_bottom_at": "M", "valence_split_off_energy_eV": 0.5, "valence_spin_splitting_meV": 0, "valence_spin_splitting_coefficient_α_eV_Å": 0, "conduction_spin_splitting_meV": 0, "conduction_spin_splitting_coefficient_α_eV_Å": 0}, "ground_state": {"method": "r²SCAN+rVV10", "program": "dft", "energy_above_hull_meV_per_atom": 98, "magnetic_order": "none"}, "notes_on_the_results": {"notes": ["Without the coupling, the valence edge at Γ has three levels within 160 meV. With it, the second pair of levels there lies 86 meV lower than the first, and the third 558 meV lower. That fits one threefold level which the crystal field has split, with a split-off energy of 495 meV, though the levels' orbitals weren't examined.", "Without the coupling, the conduction edge isn't a threefold level that lies clear of the other bands, so it gets no split-off energy.", "The remaining notes are on the crystal's structure and ground state.", "Another structure of this formula, one built by analogy in space group Pnma, lies 39 meV per atom below the crystal."]}, "run_times": {"this_property": ["r²SCAN single point, 2 runs (5 atoms): 4 s (375 k-points) and 5 s (75 k-points) on 4 vCPUs (AMD EPYC).", "r²SCAN single point with band energies, 4 runs (5 atoms, 75 k-points): from 5 s (bands at 69 k-points) to 6 s (bands at 26 k-points) on 4 vCPUs (AMD EPYC), summing to 21 s.", "r²SCAN+SOC single point with band energies (5 atoms, 75 k-points, with a search for the band edges over many further k-points): 6 s on 16 vCPUs (AMD EPYC).", "Together these used 3.6 vCPU-minutes."]}}